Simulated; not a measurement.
{"formula": "Bi3SbO7", "space_group": "P-1", "property": "electric field gradients and quadrupole couplings", "method": {"name": "r²SCAN", "program": "dft", "known_error": "In our tests on 74 crystals, 83 quadrupole couplings of various elements lay typically 10% from the measured ones, and within 25% four times in five, though small ones can be far off."}, "notes": ["The gradients are for atoms at rest. Vzz is the tensor's principal value of largest size. A coupling is the size of eQVzz/h, for the isotope's tabulated quadrupole moment Q (Stone, IAEA, INDC(NDS)-0833, 2021, and for Bi arXiv:2503.19488). A site's number counts its element's sites in the structure's order. The gradients are calculated with harder PAW data than usual, which can change the gradients at elements other than Bi by about a tenth.", "Spin–orbit coupling is left out, which can move the gradients at and beside Bi and Sb. In our tests it moved some heavy elements' by next to nothing, and Bi's in Bi₂Se₃ by over half.", "The remaining notes are on the crystal's structure and ground state.", "With spin–orbit coupling a gap in r²SCAN is usually too narrow, so it needn't be nearer the real one than the gap without."], "caution": "Some of these results are doubtful; see the notes after them.", "values": {"sites": {"Bi1": {"Vzz_1e21_V_per_m2": -58.6, "asymmetry": 0.36, "Vzz_axis": "towards a neighbouring O", "isotope": "209Bi", "quadrupole_coupling_size_MHz": 597, "highest_NQR_line_MHz": 98.6}, "Bi2": {"Vzz_1e21_V_per_m2": -41.6, "asymmetry": 0.17, "Vzz_axis": "at 33° to its shortest bond (to O)", "isotope": "209Bi", "quadrupole_coupling_size_MHz": 424, "highest_NQR_line_MHz": 70.5}, "Bi3": {"Vzz_1e21_V_per_m2": -20.1, "asymmetry": 0.42, "Vzz_axis": "at 34° to its shortest bond (to O)", "isotope": "209Bi", "quadrupole_coupling_size_MHz": 206, "highest_NQR_line_MHz": 33.8}, "Sb1": {"Vzz_1e21_V_per_m2": 13.2, "asymmetry": 0.73, "isotope": "121Sb", "quadrupole_coupling_size_MHz": 174, "highest_NQR_line_MHz": 48.0}, "Sb2": {"Vzz_1e21_V_per_m2": 9.61, "asymmetry": 0.26, "isotope": "121Sb", "quadrupole_coupling_size_MHz": 126, "highest_NQR_line_MHz": 37.4}, "O1": {"Vzz_1e21_V_per_m2": 9.06, "asymmetry": 0.79, "isotope": "17O", "quadrupole_coupling_size_MHz": 5.61, "highest_NQR_line_MHz": 1.53}, "O2": {"Vzz_1e21_V_per_m2": 8.96, "asymmetry": 0.68, "isotope": "17O", "quadrupole_coupling_size_MHz": 5.55, "highest_NQR_line_MHz": 1.55}, "O3": {"Vzz_1e21_V_per_m2": 8.1, "asymmetry": 0.74, "isotope": "17O", "quadrupole_coupling_size_MHz": 5.01, "highest_NQR_line_MHz": 1.38}, "O4": {"Vzz_1e21_V_per_m2": 9.29, "asymmetry": 0.57, "isotope": "17O", "quadrupole_coupling_size_MHz": 5.75, "highest_NQR_line_MHz": 1.63}, "O5": {"Vzz_1e21_V_per_m2": 9.46, "asymmetry": 0.45, "isotope": "17O", "quadrupole_coupling_size_MHz": 5.85, "highest_NQR_line_MHz": 1.69}, "O6": {"Vzz_1e21_V_per_m2": 4.65, "asymmetry": 0.95, "isotope": "17O", "quadrupole_coupling_size_MHz": 2.88, "highest_NQR_line_MHz": 0.769}, "O7": {"Vzz_1e21_V_per_m2": -4.99, "asymmetry": 0.96, "isotope": "17O", "quadrupole_coupling_size_MHz": 3.09, "highest_NQR_line_MHz": 0.822}}}, "structure": {"cell": {"a": 6.643, "b": 7.032, "c": 7.62, "alpha": 73.5, "beta": 89.24, "gamma": 75.84}, "sites": [["Bi", "2i", 0.2611, 0.543, 0.3678], ["Bi", "2i", 0.2647, 0.4962, 0.8777], ["Bi", "2i", 0.4883, 0.009, 0.2557], ["Sb", "1a", 0, 0, 0], ["Sb", "1b", 0, 0, 0.5], ["O", "2i", 0.0942, 0.9279, 0.2687], ["O", "2i", 0.1118, 0.7026, 0.6189], ["O", "2i", 0.1141, 0.7017, 0.0355], ["O", "2i", 0.2738, 0.0576, 0.524], ["O", "2i", 0.2741, 0.0499, 0.9424], ["O", "2i", 0.4703, 0.3775, 0.1839], ["O", "2i", 0.4722, 0.3381, 0.6371]], "relaxed_in": "r²SCAN", "starting_structure": "a measured one from the Crystallography Open Database"}, "ground_state": {"method": "r²SCAN", "program": "dft", "energy_above_hull_meV_per_atom": 0, "magnetic_order": "none"}, "notes_on_the_results": {"notes": ["By Löwdin's projections, Bi1's p orbital along the axis of Vzz holds 0.63 electrons, and the two across it 0.51 each on average; Bi2's p orbital along the axis of Vzz holds 0.66 electrons, and the two across it 0.51 each on average; Bi3's p orbital along the axis of Vzz holds 0.56 electrons, and the two across it 0.52 each on average. These counts move charge from anions to cations, so they compare only between sites with like neighbours, and to about 0.03 electron. In our tests an imbalance of under 0.2 electron followed the gradient poorly.", "Where the asymmetry is near 1, Vzz's sign and axis say little.", "The remaining notes are on the crystal's structure and ground state.", "Without spin–orbit coupling, a wide gap in r²SCAN of an oxide of Bi is typically within about 10% of the measured edge of absorption."]}, "run_times": {"this_property": ["r²SCAN single point with electric field gradients (22 atoms, 120 k-points, 800 eV cutoff): 23 s on 16 vCPUs (AMD EPYC).", "r²SCAN single point (22 atoms, 120 k-points): 17 s on 16 vCPUs (AMD EPYC).", "Together these used 11 vCPU-minutes."]}}